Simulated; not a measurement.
{"formula": "Tl4SeCl2", "space_group": "I-42d", "property": "orbital make-up of the electronic states", "method": {"name": "r²SCAN+rVV10, with Löwdin's projections of the states", "program": "our DFT code", "known_error": "In our tests on 61 crystals, our DFT code and VASP agreed within 0.05 eV on a centre and 1 point on a share nine times in ten, but another choice of orbitals often changes a share by 10 to 60% of itself, and typically moves a centre by 0.1 eV, or by 0.3 for an early metal's d and 0.7 for a metal's p."}, "notes": ["Our DFT code projects the states on free atoms' orbitals, made orthogonal by Löwdin's method, and our own script averages over energy, so counts and shares are approximate.", "A shell's centre is the mean energy of the middle 80% of its filled states, over all its element's atoms, and its marks are the means around their 10% and 90% points. Its count includes its share of the bonds, so a formally empty shell has one too.", "Energies are from the valence-band top, and states are counted down to −17 eV. A shell may have gaps between its marks, so its centre is a mean and needn't be a level. Weight in a distant band can pull a mark far out, and the centre too.", "The shares of the highest filled and the lowest empty state are means over any states that are degenerate with them. Those within 0.3 eV can differ, since a flatter band nearby can outweigh that state.", "The rest of the states lies in shells that aren't named, such as most elements' outer s, or in no orbital, as between the atoms.", "These states are calculated without spin–orbit coupling, which would split Se 4p and Tl 6p.", "The remaining notes are on the crystal's structure and ground state.", "Without spin–orbit coupling, the gap in r²SCAN+rVV10 of a halide of Tl or Pb is typically about 10% too narrow.", "With spin–orbit coupling a gap in r²SCAN+rVV10 is usually too narrow, so it needn't be nearer the real one than the gap without."], "structure": {"cell": {"a": 9.33, "c": 9.664}, "sites": [["Tl", "16e", 0.069, 0.1803, 0.3022], ["Se", "4a", 0, 0, 0], ["Cl", "8d", 0.3572, 0.25, 0.125]], "relaxed_in": "r²SCAN+rVV10", "starting_structure": "a calculated one from the Alexandria database"}, "values": {"filled_shells": {"Tl 6s": {"electrons_per_atom": 1.8, "centre_eV": -4.58, "lower_mark_eV": -6.2, "upper_mark_eV": -1.2}, "Tl 6p": {"electrons_per_atom": 0.9, "centre_eV": null, "lower_mark_eV": null, "upper_mark_eV": -0.8}, "Se 4p": {"electrons_per_atom": 4.5, "centre_eV": -1.45, "lower_mark_eV": -4.7, "upper_mark_eV": -0.4}, "Cl 3p": {"electrons_per_atom": 5.4, "centre_eV": -3.17, "lower_mark_eV": -5.2, "upper_mark_eV": -2.0}}, "shares_within_0.3_eV_of_the_valence_band_top_percent": {"Se 4p": 53, "Tl 6s": 27, "Tl 6p": 12, "Cl 3p": 7, "the rest": 1}, "shares_within_0.3_eV_of_the_conduction_band_bottom_percent": {"Tl 6p": 78, "Cl 3p": 3, "Se 4p": 3, "Tl 6s": 2, "the rest": 14}, "shares_of_the_highest_filled_state_percent": {"Se 4p": 51, "Tl 6s": 34, "Tl 6p": 9, "Cl 3p": 5, "the rest": 1}, "shares_of_the_lowest_empty_state_percent": {"Tl 6p": 80, "Se 4p": 2, "Tl 6s": 1, "Cl 3p": 1, "the rest": 15}}, "ground_state": {"method": "r²SCAN+rVV10", "program": "our DFT code", "energy_above_hull_meV_per_atom": 34, "magnetic_order": "none"}, "notes_on_the_results": {"notes": ["Part of Tl 6p lies far down, among the s bands, which pull its lower mark down to −13.7 eV, and can pull its centre too, which comes out at −4.41 eV, so neither is given as a value."]}, "run_times": {"this_property": ["Our DFT code, r²SCAN+rVV10 single point with density of states (14 atoms, 4×4×4 k-mesh, 9×9×9 k-mesh for the density of states): 90 s on 16 vCPUs (Intel Xeon)."]}}